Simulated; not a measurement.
{"formula": "Ho(C2O4)F·4H2O", "space_group": "C2/c", "property": "orbital make-up of the electronic states", "method": {"name": "r²SCAN+rVV10, with Löwdin's projections of the states", "program": "our DFT code", "known_error": "In our tests on 61 crystals, our DFT code and VASP agreed within 0.05 eV on a centre and 1 point on a share nine times in ten, but another choice of orbitals often changes a share by 10 to 60% of itself, and typically moves a centre by 0.1 eV, or by 0.3 for an early metal's d and 0.7 for a metal's p."}, "notes": ["Our DFT code projects the states on free atoms' orbitals, made orthogonal by Löwdin's method, and our own script averages over energy, so counts and shares are approximate.", "A shell's centre is the mean energy of the middle 80% of its filled states, over all its element's atoms, and its marks are the means around their 10% and 90% points. Its count includes its share of the bonds, so a formally empty shell has one too.", "Energies are from the valence-band top, and states are counted down to −12 eV. A shell may have gaps between its marks, so its centre is a mean and needn't be a level. Weight in a distant band can pull a mark far out, and the centre too.", "The shares of the highest filled and the lowest empty state are means over any states that are degenerate with them. Those within 0.3 eV can differ, since a flatter band nearby can outweigh that state.", "The rest of the states lies in shells that aren't named, such as most elements' outer s, or in no orbital, as between the atoms. Most metals' empty p shells aren't projected on, so their neighbours' counts and shares take in part of that weight.", "The d shell of Ho is wide enough to take in part of the neighbours' states, so its weight in the filled states can be too high.", "The remaining notes are on the crystal's structure and ground state.", "Ho is calculated as trivalent, with its 4f electrons held in the core, so their moment and levels are left out. Its PAW file is pslibrary's, regenerated with an added f projector that was set by agreement with VASP.", "The gap in r²SCAN+rVV10 is usually too narrow, but the 4f levels that are left out, above all Pr's and Tb's, can really lie inside a wide gap, and make the real one narrower still."], "caution": "Some of these results are doubtful; see the notes after them.", "structure": {"cell": {"a": 12.103, "b": 11.33, "c": 8.167, "beta": 132.26}, "sites": [["Ho", "4e", 0, 0.0629, 0.25], ["H", "8f", 0.0214, 0.3169, 0.9905], ["H", "8f", 0.1142, 0.245, 0.9626], ["H", "8f", 0.2183, 0.0905, 0.1191], ["H", "8f", 0.2322, 0.3982, 0.0186], ["C", "8f", 0.2148, 0.2783, 0.5416], ["O", "8f", 0.1079, 0.3228, 1.0054], ["O", "8f", 0.1012, 0.2291, 0.4862], ["O", "8f", 0.1827, 0.0856, 0.9705], ["O", "8f", 0.2229, 0.1304, 0.3431], ["F", "4a", 0, 0, 0]], "relaxed_in": "r²SCAN+rVV10", "starting_structure": "a calculated one from the Materials Project"}, "values": {"filled_shells": {"Ho 5d": {"electrons_per_atom": 1.1, "centre_eV": -3.67, "lower_mark_eV": -6.8, "upper_mark_eV": -1.2}, "H 1s": {"electrons_per_atom": 0.4, "centre_eV": -6.41, "lower_mark_eV": -7.6, "upper_mark_eV": -3.6}, "C 2p": {"electrons_per_atom": 1.9, "centre_eV": -6.0, "lower_mark_eV": -10.3, "upper_mark_eV": -2.4}, "O 2p": {"electrons_per_atom": 4.8, "centre_eV": -3.13, "lower_mark_eV": -6.9, "upper_mark_eV": -0.5}, "F 2p": {"electrons_per_atom": 5.6, "centre_eV": -2.76, "lower_mark_eV": -3.9, "upper_mark_eV": -2.0}}, "shares_within_0.3_eV_of_the_valence_band_top_percent": {"O 2p": 86, "C 2p": 6, "H 1s": 1, "Ho 5d": 1, "the rest": 6}, "shares_within_0.3_eV_of_the_conduction_band_bottom_percent": {"C 2p": 47, "O 2p": 46, "Ho 5d": 3, "H 1s": 1, "the rest": 4}, "shares_of_the_highest_filled_state_percent": {"O 2p": 84, "C 2p": 8, "H 1s": 1, "the rest": 6}, "shares_of_the_lowest_empty_state_percent": {"O 2p": 48, "C 2p": 46, "H 1s": 1, "the rest": 5}}, "ground_state": {"method": "r²SCAN+rVV10", "program": "our DFT code", "energy_above_hull_meV_per_atom": 43, "magnetic_order_without_4f_moments": "none"}, "notes_on_the_results": {"notes": ["What a shell has below the lowest energy that is counted, as in the 2s bands of N, O and F, is left out, so its count can be short. That limit may run through a band here, so the marks and centres of C 2p may depend on it.", "The remaining notes are on the crystal's structure and ground state.", "The crystal's relaxation moved far from the starting structure."]}, "run_times": {"this_property": ["Our DFT code, r²SCAN+rVV10 single point with density of states (40 atoms, 4×4×4 k-mesh, 576-point k-mesh for the density of states): 81 s on 16 vCPUs (AMD EPYC)."]}}